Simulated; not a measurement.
{"formula": "HfNi4Ag", "space_group": "F-43m", "property": "electric field gradients and quadrupole couplings", "method": {"name": "r²SCAN", "program": "our DFT code", "known_error": "In our tests on 74 crystals, 83 quadrupole couplings of various elements lay typically 10% from the measured ones, and within 25% four times in five, though small ones can be far off."}, "notes": ["The gradients are for atoms at rest. Vzz is the tensor's principal value of largest size. A coupling is the size of eQVzz/h, for the isotope's tabulated quadrupole moment Q (Stone, IAEA, INDC(NDS)-0833, 2021).", "Spin–orbit coupling is left out, which can move the gradients at and beside Hf. In our tests it moved some heavy elements' by next to nothing, and Bi's in Bi₂Se₃ by over half.", "The gradient at Ni is less sure than the known error says. In our repeats of gradients over 0.3 × 10²¹ V/m² that passed our other checks, our DFT code's and VASP's sizes differed by over a quarter at 17 of 48 sites of Ni and 12 of 44 of Ir, against 4% of all others."], "values": {"sites": {"Hf": {"Vzz_1e21_V_per_m2": 0.0}, "Ni": {"Vzz_1e21_V_per_m2": -1.65, "asymmetry": 0.0, "Vzz_axis": "along ⟨111⟩", "isotope": "61Ni", "quadrupole_coupling_size_MHz": 6.47, "highest_NQR_line_MHz": 3.24}, "Ag": {"Vzz_1e21_V_per_m2": 0.0}}}, "structure": {"cell": {"a": 6.754}, "sites": [["Hf", "4a", 0, 0, 0], ["Ni", "16e", 0.6245, 0.6245, 0.6245], ["Ag", "4c", 0.25, 0.25, 0.25]], "relaxed_in": "r²SCAN", "starting_structure": "a calculated one from the Alexandria database"}, "ground_state": {"method": "r²SCAN", "program": "our DFT code", "energy_above_hull_meV_per_atom": 18, "magnetic_order": "none"}, "notes_on_the_results": {"notes": ["Among the atoms of Ni, Vzz lies along 4 different directions.", "By Löwdin's projections, Ni's d orbitals hold 8.86 electrons, and dxy + dx²−y² − (dxz + dyz)/2 − dz² is +0.10, with z along the axis of Vzz. These counts move charge from anions to cations, so they compare only between sites with like neighbours, and to about 0.03 electron. A positive imbalance makes Vzz more positive, but uneven p orbitals, which aren't counted, often outweigh it."]}, "run_times": {"this_property": ["Our DFT code, r²SCAN single point with electric field gradients, 2 runs (6 atoms): 21 s (13×13×13 k-mesh) and 31 s (17×17×17 k-mesh) on 4 vCPUs (AMD EPYC).", "Our DFT code, r²SCAN single point (6 atoms, 11×11×11 k-mesh): 16 s on 4 vCPUs (AMD EPYC).", "Together these used 4.5 vCPU-minutes."]}}